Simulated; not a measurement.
{"formula": "Mg2Ru2Ge", "space_group": "P4/mbm", "property": "magnetic ground state among collinear orders", "method": {"name": "r²SCAN", "program": "dft", "known_error": "On metals with no moment on V to Ni or in an f shell in our tests, it told rightly whether a magnet has a net moment or is an antiferromagnet in 4 of 7, gave moments to 7 of 18 that have no magnetic order, and made weak magnets' moments several times too large. Its competing phases and elements may have used any of our builds. Put on one zero, their energies agreed within 0.13 meV per atom in nine of ten, but about one magnetic run in fifty ended in another state."}, "notes": ["The moments are spins alone, and a site's is that within a sphere whose radius is about 0.4 of its atom's shortest bond."], "caution": "Some of these results are doubtful; see the notes after them.", "values": {"magnetic_order": "ferromagnetic", "kind_of_order_is_decided_in_this_method": false, "net_moment_μB_per_formula_unit": 0.6, "magnetisation_T": 0.084, "site_moments_μB": {"Ru": 0.3}, "spin_polarisation_at_fermi_level_percent": -43, "list_of_orders": [{"order": "parallel spins", "energy_meV_per_magnetic_atom": 0}, {"order": "spins opposed in all of the Ru–Ru pairs at 4.28 Å", "energy_meV_per_magnetic_atom": 0.8}, {"order": "no moments", "energy_meV_per_magnetic_atom": 8.7}]}, "structure": {"cell": {"a": 6.235, "c": 4.278}, "sites": [["Mg", "4g", 0.1654, 0.6654, 0], ["Ru", "4h", 0.3595, 0.8595, 0.5], ["Ge", "2b", 0, 0, 0.5]], "relaxed_in": "r²SCAN", "starting_structure": "a calculated one from the Open Quantum Materials Database"}, "ground_state": {"method": "r²SCAN", "program": "dft", "energy_above_hull_meV_per_atom": 27}, "notes_on_the_results": {"notes": ["By their coarse meshes of k-points, the list's energies can be several meV off.", "The polarisation is averaged over about 0.1 eV, and is negative since it favours the minority spin.", "The magnetic order is undecided, since the lowest states are too close to rank with confidence. One of them has opposed spins and no net moment, and the values are for another. DFT often gives a metal weak moments that the real one lacks, so this one's may not be real.", "No state is clearly lower than this one, of those found from 12 collinear starts. The list's distances and energies, per Ru, are from rougher runs with fewer k-points, on the structure relaxed from parallel spins. With the full k-points, and relaxed only where that promised a gain, the best other state lies 0.3 meV per Ru lower. That is so slight that parallel spins are shown by convention."]}}